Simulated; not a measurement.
{"formula": "Mg5MnSb4", "space_group": "P3m1", "property": "magnetic ordering temperature, exchange couplings and magnons", "method": {"name": "r²SCAN linear response, with a classical Monte Carlo", "program": "The DFT code and UppASD 6.0.2", "known_error": "On insulators it came within a fifth of the measured ordering temperature for 10 of 16 in our first test, but within a quarter for only 3 of 11 in a second, where it gave 0.5 to 5 times the measured one."}, "notes": ["These values belong to the calculated collinear order, which may well not be the real one, and another order would have others.", "The spins are turned slightly, with all the electrons free to relax, and the energy is mapped on E = −Σ J e·e over pairs of unit vectors, so a positive J favours parallel spins.", "The response is on a k-mesh of 60 points, with 212 empty bands and a smearing of 0.05 eV.", "The model leaves out anisotropy, which can hold a collinear order against a small gain.", "The Curie–Weiss temperature is much rougher than an ordering temperature, and can have the wrong sign where couplings compete.", "A coupling's neighbours are the number of such pairs that an atom of its first site has, on average.", "With the same couplings, quantum spins S would have mean-field and Curie–Weiss temperatures (S + 1)/S times as large as these classical ones.", "For Cr, Mn, Fe and Ni, r²SCAN's couplings are about 1.1 to 1.7 times too strong (judging by Alaei et al., arXiv:2504.15764). Classical spins order too low, which partly hides that in the temperature.", "The values leave out spin–orbit coupling.", "The remaining notes are on the crystal's structure and ground state.", "A non-collinear magnetic order, of which none was calculated, may be lower.", "Without a U, the gap in r²SCAN+rVV10 of a compound with moments on an open d shell can be several times too narrow.", "With spin–orbit coupling a gap in r²SCAN+rVV10 is usually too narrow, so it needn't be nearer the real one than the gap without.", "r²SCAN+rVV10 can choose the wrong magnetic order, or give one to a crystal that really has none."], "caution": "Some of these results are doubtful; see the notes after them.", "values": {"neel_temperature_K": null, "mean_field_temperature_K": null, "curie_weiss_temperature_K": -441, "model_keeps_the_order": false, "magnon_bandwidth_meV": null, "mean_spins_with_what_they_induce_μB": {"Mn": 4.82}, "chief_couplings": [{"pair": "Mn–Mn", "distance_Å": 4.52, "neighbours": 6, "spins": "67% opposed", "J_meV": -19.3}, {"pair": "Mn–Mn", "distance_Å": 7.83, "neighbours": 6, "spins": "67% opposed", "J_meV": 0.38}, {"pair": "Mn–Mn", "distance_Å": 9.04, "neighbours": 2, "spins": "parallel", "J_meV": -0.23}, {"pair": "Mn–Mn", "distance_Å": 9.04, "neighbours": 4, "spins": "parallel", "J_meV": -0.11}]}, "structure": {"cell": {"a": 4.518, "c": 14.376}, "sites": [["Mg", "1a", 0, 0, 0], ["Mg", "1a", 0, 0, 0.4973], ["Mg", "1b", "1/3", "2/3", 0.1856], ["Mg", "1b", "1/3", "2/3", 0.6814], ["Mg", "1c", "2/3", "1/3", 0.8667], ["Mn", "1c", "2/3", "1/3", 0.3681], ["Sb", "1a", 0, 0, 0.2998], ["Sb", "1a", 0, 0, 0.796], ["Sb", "1c", "2/3", "1/3", 0.0708], ["Sb", "1c", "2/3", "1/3", 0.5664]], "relaxed_in": "r²SCAN+rVV10", "starting_structure": "a calculated one from the Alexandria database"}, "ground_state": {"method": "r²SCAN+rVV10", "program": "dft", "energy_above_hull_meV_per_atom": 27, "magnetic_order": "antiferromagnetic"}, "notes_on_the_results": {"notes": ["In this calculation it is an insulator.", "All of one atom's couplings add up to: Mn +36.0 meV. In such a sum each counts as positive where it favours this order. The model fades them out between 7 and 14 Å, and each sum is of the faded ones, though the chief couplings are given whole. Pairs that the crystal's symmetry relates have different couplings in this order, which no Heisenberg model on a rigid lattice would give. The couplings are therefore averaged, and then add up to: Mn +37.0 meV. In the model, parallel spins lie 75 meV per spin above this order, with the structure held.", "Cooled in UppASD, the model ends in a spiral or canted state, 12 meV per spin below this order. That gain is 38.6% of the cooled state's energy. In that state the Mn–Mn pairs at 4.52 Å that are parallel in this order have a mean cosine of −0.50, and the Mn–Mn pairs at 4.52 Å that are opposed in this order have a mean cosine of −0.50. That is for the averaged couplings. With those that were calculated, a small turn lowers this order's energy markedly, so a canted state or another order may lie lower.", "In a classical Monte Carlo (UppASD) the cooled state orders at 77 K, against 233 K in mean field. Since that state isn't the collinear order that was calculated, neither of its temperatures is given as a value. Couplings from small turns may not hold so far from the calculated order, so they suggest only that turning some spins would lower it. In one direction its order has next to no stiffness, since its layers or chains are hardly coupled or since couplings cancel, and a lone layer or chain of such spins never quite orders. So the Monte Carlo's figure is only an estimate: the temperature at which the order spreads across the finite sample that was simulated, or across one of its layers. Whether and where the real crystal orders would depend on its anisotropy and on quantum fluctuations, which are left out.", "The remaining notes are on the crystal's structure and ground state.", "In its magnetic order, a distortion shifts atoms by up to 0.02 Å, which is averaged out in the structure that is given."]}, "run_times": {"this_property": ["r²SCAN single point (20 atoms, 36 k-points, spin-polarised, light settings): 7 s on 16 vCPUs (AMD EPYC).", "r²SCAN single point with exchange couplings (20 atoms, 60 k-points, spin-polarised): 4.8 min on 32 vCPUs (AMD EPYC).", "UppASD, classical Heisenberg Monte Carlo temperature scan with the model's ground state (2 spins and 36 couplings per cell, supercells of some thousands of spins): 89 s on 16 vCPUs (AMD EPYC).", "Together these used 3.0 vCPU-hours."]}}